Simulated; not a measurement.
{"subject": "Diffusion of one Mo adatom on Cu(111) with a quarter monolayer of S", "series": ["Adatoms on Cu(111) with a quarter monolayer of S, in which the adatom changes", "Mo adatoms on Cu(111), with a quarter monolayer of an adsorbate, in which the adsorbate changes"], "substrate": "The cell has Cu₆₄S₄ and one adatom, in 10.07 × 10.07 Å at 60°, and is 23.3 Å high. It was cut from the fcc crystal (a = 3.561 Å in r²SCAN+rVV10), with close-packed rows along x, and its lowest 32 atoms are held. The added element's arrangement is a chosen model, p(2×2) and begun in the fcc hollows, and wasn't compared with others, such as mixed, clustered or misfitted ones. The clean slab was relaxed in each semilocal method, also from one random shake, which found nothing lower by over 0.02 eV. No other reconstruction was tried, whatever the real face does.", "method": {"r²SCAN+rVV10": "Plane-wave PAW in the DFT code, with a cutoff of 450 eV (the middle of a smooth one), 3 × 3 k-points centred on Γ, Gaussian smearing of 0.15 eV extrapolated to zero, and a dipole correction. Spin is collinear, with a free moment. Each site and saddle is converged to 0.03 eV/Å on DFT's own forces, and each saddle's DFT curvature along its path is negative or nearly zero, unless a doubt says otherwise. Forces had an SCF tolerance of 1e-6 eV an atom, which is looser than the default. Each energy had the default, and the program's search for lower electronic states.", "PBEsol": "Converged in the same way at its own lattice constant (+0.1%), with a cutoff of 420 eV. Its points began at r²SCAN+rVV10's, and it had no search of its own for other sites or paths.", "RPBE": "Converged in the same way at its own lattice constant (+3.2%), with a cutoff of 420 eV. Its points began at r²SCAN+rVV10's, and it had no search of its own for other sites or paths.", "search": "The learned potential PET-MAD-S v1.6.0 and then PET-OMat-S v1.0.0, corrected to this case's 23 r²SCAN+rVV10 points, proposed the structures. From 9 unlike places it found 6 sites and traced 7 paths between sites. Exchange with the surface's atoms isn't covered. Every energy here is DFT's, but which sites a saddle joins, and the stability of each point in other directions, rest on that corrected potential.", "left_out": "The energies have no zero-point or thermal part, and no spin–orbit coupling. The cell is neutral, and the surface has no defects but those named."}, "known_errors": ["No measurement on a strained, capped, alloyed or partly covered metal was compared. Against 87 measured barriers on flat faces, mostly of metals, r²SCAN+rVV10's median error is 26% (0.08 eV), more often too high than too low, which misses our mark of 20%. Between cases that share an adatom or a substrate and differ by over 0.1 eV, it has the right order in 169 of 186 pairs, with a mean error of 47% of the mean difference. The measurements have errors too, and those of different laboratories sometimes differ severalfold. On the 67 that all three have, the median errors are 25% in r²SCAN+rVV10, 26% in PBEsol and 19% in RPBE.", "Against 26 measured adsorption energies of metal atoms, nearly all on metals, r²SCAN+rVV10's median error is 26% (0.53 eV; always guessing the measured median gives 15%), and it binds too strongly in 21. That misses our mark of 10%.", "A harder search from other starts, begun on another potential, was made for 24 random cases of this sort. It changed none of 31 barriers by over 0.03 eV, and 2 more had a value in only one of the searches. Rearranged structures are only met by chance, and it met one over 0.1 eV below the usual search's lowest in 1 of those cases. In one its lowest site was 1.6 eV (20%) higher.", "In 15 random cases on flat metals, two more layers with a finer k-mesh and more vacuum changed barriers by a mean of 0.01 eV (2% of their mean size) and at most 0.03 eV, and adsorption energies by a mean of 0.04 eV (1% or less of their mean size) and at most 0.14 eV. In 1 case the larger cell gave no barrier. In one more the two cells' lowest sites were unlike structures, 2.8 eV apart.", "In 11 random cases on flat metals, a wider cell changed barriers by a mean of 0.01 eV (3% of their mean size) and at most 0.07 eV, and adsorption energies by a mean of 0.04 eV (1% of their mean size) and at most 0.11 eV. In one more the two cells' lowest sites were unlike structures, 1.1 eV apart."], "meanings": "An adsorption energy is from the clean slab and the free atom, and is negative where the atom binds. A barrier for hopping is the highest saddle on the lowest route that was found from the adatom's lowest site to a copy of it, less that site's energy. A structure counts as rearranged, and not as a site, if an atom of the slab has left its place, or if the adatom lies over 2 Å below where it would touch the slab from above (by covalent radii). The capping S isn't counted in that height, so a site may lie between the caps or under them. At a site the S may have moved to the next hollow, but not off the slab.", "energies_eV": {"barrier for hopping, in the easiest direction": {"r²SCAN+rVV10": 1.27, "PBEsol": 1.645, "RPBE": 1.577}, "adsorption energy": {"r²SCAN+rVV10": -5.019, "PBEsol": -6.124, "RPBE": -4.882}}, "agreement_between_methods": ["The barrier for hopping spans 0.375 eV among these 3 methods, or 25% of their mean size.", "The adsorption energy spans 1.242 eV among these 3 methods, or 23% of their mean size.", "They agree on the sign of each energy that more than one of them gives."], "rates_per_second": {"about": "At 25, 100, 250 and 400 °C, for crossing one copy of that saddle from the site that its barrier counts from, by transition-state theory with no tunnelling or recrossing. Every method takes r²SCAN+rVV10's prefactors, which treat the adatom alone, on a held slab, as a quantum harmonic oscillator. The prefactors haven't been checked against measurements, and an error of 0.1 eV in a barrier changes a rate 49-fold at 25 °C and 5.6-fold at 400 °C.", "hopping, in the easiest direction": {"prefactor": "1.6e13, 1.5e13, 1.5e13, 1.5e13 (from vibrations of 6.2, 7.1 and 7.1 THz at the site, and 4.1 and 5.3 THz across the saddle)", "r²SCAN+rVV10": "5.4e-9, 1.1e-4, 8.6e0, 4.5e3", "PBEsol": "2.5e-15, 9.2e-10, 2.1e-3, 7.0e0", "RPBE": "3.5e-14, 7.7e-9, 9.5e-3, 2.3e1", "fastest_over_slowest": "2.2e6, 1.2e5, 4.1e3, 6.4e2"}}, "routes_in_r²SCAN+rVV10": {"barrier for hopping, in the easiest direction": "Routes of this height span the whole plane. On the corrected potential one of them has 5 moves, of 0.9, 1.5, 0.6, 1.5 and 0.9 Å, and advances by (-2.5, -4.4) Å."}, "sites_and_saddles_in_r²SCAN+rVV10": {"lowest site": {"nearest_neighbours_A": "3 S at 2.26, 1 Cu at 2.30", "height_over_the_clean_slab's_outermost_atom_A": 0.22, "most_displaced_atom_of_the_slab": "S, by 0.80 Å", "adatom's_Bader_charge_e": 1.27, "adatom's_Hirshfeld_moment_muB": 0.0, "change_in_the_work_function_eV": -0.5, "atoms_around_the_adatom_A": "Mo 0.00 0.00 0.00; S 1.94 -1.12 0.24; S -1.94 -1.12 0.24; S 0.00 2.24 0.24; Cu 0.00 0.00 -2.30; Cu 2.50 -0.01 -1.74; Cu 1.24 2.18 -1.74; Cu 1.26 -2.16 -1.74; Cu -1.24 2.18 -1.74; Cu -1.26 -2.16 -1.74; Cu -2.51 -0.01 -1.74"}, "saddle of the hop": {"energy_over_the_lowest_site_eV": 1.27, "place": "a bridge", "nearest_neighbours_A": "2 S at 2.40, 2 Cu at 2.59, 1 Cu at 2.86", "height_over_the_clean_slab's_outermost_atom_A": 0.48, "most_displaced_atom_of_the_slab": "S, by 0.32 Å", "adatom's_Bader_charge_e": 0.93, "adatom's_Hirshfeld_moment_muB": 3.01, "cell's_moment_muB": 3.47, "change_in_the_work_function_eV": -0.8, "adatom's_rough_share_of_the_motion_along_the_path": 0.58, "atoms_around_the_adatom_A": "Mo 0.00 0.00 0.00; S -2.25 0.76 -0.31; S 2.25 0.76 -0.31; Cu -1.27 0.09 -2.26; Cu 1.27 0.09 -2.26; Cu 0.00 -1.99 -2.06; Cu 0.00 2.28 -2.16; S 0.00 -3.47 -0.42; Cu -2.53 -2.08 -2.16; Cu 2.53 -2.08 -2.16; Cu -2.52 2.29 -2.03; Cu 2.52 2.29 -2.03"}}, "clean_surface": {"work_function_eV": {"r²SCAN+rVV10": 5.66, "PBEsol": 5.49, "RPBE": 5.42}}, "free_atom": {"moment_muB": {"r²SCAN+rVV10": 6.0, "PBEsol": 6.0, "RPBE": 6.0}}, "run_times": ["r²SCAN+rVV10 relaxation of a bulk metal in the DFT code (1 atoms): 8 s on 8 vCPUs (AMD EPYC).", "r²SCAN+rVV10 relaxation of a clean slab (68 atoms): 493 s on 16 vCPUs (AMD EPYC).", "search for sites and paths on the learned potential PET-MAD-S v1.6.0 (69 atoms): 166 s on 8 vCPUs (Intel Xeon).", "r²SCAN+rVV10 single points that steer the search in the DFT code, 9 runs (69 atoms): 142 to 728 s each on 16 vCPUs (AMD EPYC, AMD EPYC 9755, Intel Xeon).", "search for sites and paths on the learned potential PET-OMat-S v1.0.0, corrected to the DFT points so far, 3 runs (69 atoms): 193 to 262 s each on 8 vCPUs (AMD EPYC, Intel Xeon).", "r²SCAN+rVV10 points that settle a minimum, and its search for lower states, in the DFT code (69 atoms): 538 s on 16 vCPUs (AMD EPYC).", "r²SCAN+rVV10 points that settle a saddle, and its search for lower states, in the DFT code (69 atoms): 735 s on 16 vCPUs (Intel Xeon).", "r²SCAN+rVV10 single point of a clean slab, with the search for lower states, in the DFT code (68 atoms): 290 s on 16 vCPUs (AMD EPYC).", "r²SCAN+rVV10 states of a free atom in the DFT code (1 atoms): 25 s on 8 vCPUs (AMD EPYC).", "r²SCAN+rVV10 single points for the adatom's vibrations in the DFT code, 2 runs (69 atoms): 399 to 864 s each on 16 vCPUs (AMD EPYC 9755, Intel Xeon).", "PBEsol relaxation of a bulk metal in the DFT code (1 atoms): 7 s on 8 vCPUs (AMD EPYC).", "PBEsol relaxation of a clean slab, 2 runs (68 atoms): 17 to 183 s each on 16 vCPUs (AMD EPYC).", "PBEsol single point of a clean slab, with the search for lower states, in the DFT code (68 atoms): 166 s on 16 vCPUs (AMD EPYC).", "PBEsol states of a free atom in the DFT code (1 atoms): 10 s on 8 vCPUs (AMD EPYC).", "PBEsol points that settle a minimum, and its search for lower states, in the DFT code (69 atoms): 575 s on 16 vCPUs (Intel Xeon Platinum 8488C).", "PBEsol points that settle a saddle, and its search for lower states, in the DFT code (69 atoms): 460 s on 16 vCPUs (AMD EPYC).", "RPBE relaxation of a bulk metal in the DFT code (1 atoms): 6 s on 8 vCPUs (AMD EPYC).", "RPBE relaxation of a clean slab, 2 runs (68 atoms): 23 to 260 s each on 16 vCPUs (AMD EPYC).", "RPBE single point of a clean slab, with the search for lower states, in the DFT code (68 atoms): 216 s on 16 vCPUs (AMD EPYC).", "RPBE states of a free atom in the DFT code (1 atoms): 9 s on 8 vCPUs (AMD EPYC).", "RPBE points that settle a minimum, and its search for lower states, in the DFT code (69 atoms): 746 s on 16 vCPUs (AMD EPYC 9755).", "RPBE points that settle a saddle, and its search for lower states, in the DFT code (69 atoms): 1,124 s on 16 vCPUs (AMD EPYC 9755)."]}